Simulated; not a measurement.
{"formula": "C16H34N6O4S2", "space_group": "P-1", "property": "electric field gradients and quadrupole couplings", "method": {"name": "r²SCAN+rVV10", "program": "dft", "known_error": "In our tests on 74 crystals, 83 quadrupole couplings of various elements lay typically 10% from the measured ones, and within 25% four times in five, though small ones can be far off."}, "notes": ["The gradients are for atoms at rest. Vzz is the tensor's principal value of largest size. A coupling is the size of eQVzz/h, for the isotope's tabulated quadrupole moment Q (Stone, IAEA, INDC(NDS)-0833, 2021). A site's number counts its element's sites in the structure's order.", "Our tests had no ²H, and no ¹⁴N in a molecule. Where water or a CH₃, NH₃ or NH₄ group turns, a measured coupling is an average, and can be far smaller.", "The remaining notes are on the crystal's structure and ground state.", "In a crystal of molecules, the gap in r²SCAN+rVV10 was typically 35 to 45% narrower than by G₀W₀ in our tests."], "caution": "Some of these results are doubtful; see the notes after them.", "structure": {"cell": {"a": 7.476, "b": 8.329, "c": 9.864, "alpha": 117.21, "beta": 97.56, "gamma": 99.93}, "sites": [["C", "2i", 0.0599, 0.1992, 0.4642], ["C", "2i", 0.0784, 0.6993, 0.9153], ["C", "2i", 0.2159, 0.8497, 0.0624], ["C", "2i", 0.2524, 0.7795, 0.5813], ["C", "2i", 0.2525, 0.2963, 0.4698], ["C", "2i", 0.255, 0.5827, 0.4693], ["C", "2i", 0.262, 0.8093, 0.1932], ["C", "2i", 0.3322, 0.2151, 0.9782], ["H", "2i", 0.03, 0.2468, 0.1224], ["H", "2i", 0.0409, 0.2586, 0.5843], ["H", "2i", 0.0474, 0.0493, 0.4181], ["H", "2i", 0.0113, 0.5858, 0.9328], ["H", "2i", 0.1189, 0.5078, 0.3852], ["H", "2i", 0.148, 0.642, 0.8191], ["H", "2i", 0.1336, 0.7788, 0.2293], ["H", "2i", 0.1665, 0.9484, 0.8544], ["H", "2i", 0.2695, 0.8689, 0.5274], ["H", "2i", 0.2739, 0.2534, 0.3515], ["H", "2i", 0.3143, 0.6841, 0.1521], ["H", "2i", 0.3523, 0.2527, 0.5289], ["H", "2i", 0.363, 0.5816, 0.4037], ["H", "2i", 0.3677, 0.8414, 0.6858], ["H", "2i", 0.3674, 0.9256, 0.2926], ["H", "2i", 0.4737, 0.5371, 0.8772], ["H", "2i", 0.494, 0.307, 0.1962], ["O", "2i", 0.0823, 0.7788, 0.6325], ["O", "2i", 0.2921, 0.4945, 0.5603], ["N", "2i", 0.2523, 0.0468, 0.9618], ["N", "2i", 0.2976, 0.0114, 0.0832], ["N", "2i", 0.4542, 0.3406, 0.1127], ["S", "2i", 0.2691, 0.2602, 0.8302]], "relaxed_in": "r²SCAN+rVV10", "starting_structure": "a measured one from the Crystallography Open Database"}, "values": {"sites": {"C1": {"Vzz_1e21_V_per_m2": 4.0, "asymmetry": 0.11}, "C2": {"Vzz_1e21_V_per_m2": 0.72, "asymmetry": 0.71}, "C3": {"Vzz_1e21_V_per_m2": 2.95, "asymmetry": 0.33}, "C4": {"Vzz_1e21_V_per_m2": 3.96, "asymmetry": 0.15}, "C5": {"Vzz_1e21_V_per_m2": 3.79, "asymmetry": 0.17}, "C6": {"Vzz_1e21_V_per_m2": 3.92, "asymmetry": 0.12}, "C7": {"Vzz_1e21_V_per_m2": 0.77, "asymmetry": 0.27}, "C8": {"Vzz_1e21_V_per_m2": 2.7, "asymmetry": 0.58}, "H1": {"Vzz_1e21_V_per_m2": 2.77, "asymmetry": 0.04, "isotope": "2H", "quadrupole_coupling_size_MHz": 0.192, "highest_NQR_line_MHz": 0.146}, "H2": {"Vzz_1e21_V_per_m2": 2.62, "asymmetry": 0.09, "isotope": "2H", "quadrupole_coupling_size_MHz": 0.181, "highest_NQR_line_MHz": 0.14}, "H3": {"Vzz_1e21_V_per_m2": 2.62, "asymmetry": 0.05, "isotope": "2H", "quadrupole_coupling_size_MHz": 0.181, "highest_NQR_line_MHz": 0.138}, "H4": {"Vzz_1e21_V_per_m2": 2.84, "asymmetry": 0.05, "isotope": "2H", "quadrupole_coupling_size_MHz": 0.196, "highest_NQR_line_MHz": 0.15}, "H5": {"Vzz_1e21_V_per_m2": 2.63, "asymmetry": 0.07, "isotope": "2H", "quadrupole_coupling_size_MHz": 0.182, "highest_NQR_line_MHz": 0.139}, "H6": {"Vzz_1e21_V_per_m2": 2.7, "asymmetry": 0.04, "isotope": "2H", "quadrupole_coupling_size_MHz": 0.187, "highest_NQR_line_MHz": 0.142}, "H7": {"Vzz_1e21_V_per_m2": 2.7, "asymmetry": 0.03, "isotope": "2H", "quadrupole_coupling_size_MHz": 0.187, "highest_NQR_line_MHz": 0.141}, "H8": {"Vzz_1e21_V_per_m2": 2.94, "asymmetry": 0.21, "isotope": "2H", "quadrupole_coupling_size_MHz": 0.203, "highest_NQR_line_MHz": 0.163}, "H9": {"Vzz_1e21_V_per_m2": 2.67, "asymmetry": 0.09, "isotope": "2H", "quadrupole_coupling_size_MHz": 0.184, "highest_NQR_line_MHz": 0.142}, "H10": {"Vzz_1e21_V_per_m2": 2.58, "asymmetry": 0.08, "isotope": "2H", "quadrupole_coupling_size_MHz": 0.178, "highest_NQR_line_MHz": 0.137}, "H11": {"Vzz_1e21_V_per_m2": 2.73, "asymmetry": 0.04, "isotope": "2H", "quadrupole_coupling_size_MHz": 0.189, "highest_NQR_line_MHz": 0.143}, "H12": {"Vzz_1e21_V_per_m2": 2.66, "asymmetry": 0.08, "isotope": "2H", "quadrupole_coupling_size_MHz": 0.184, "highest_NQR_line_MHz": 0.142}, "H13": {"Vzz_1e21_V_per_m2": 2.63, "asymmetry": 0.06, "isotope": "2H", "quadrupole_coupling_size_MHz": 0.181, "highest_NQR_line_MHz": 0.139}, "H14": {"Vzz_1e21_V_per_m2": 2.61, "asymmetry": 0.08, "isotope": "2H", "quadrupole_coupling_size_MHz": 0.18, "highest_NQR_line_MHz": 0.139}, "H15": {"Vzz_1e21_V_per_m2": 2.85, "asymmetry": 0.03, "isotope": "2H", "quadrupole_coupling_size_MHz": 0.197, "highest_NQR_line_MHz": 0.149}, "H16": {"Vzz_1e21_V_per_m2": 3.11, "asymmetry": 0.18, "isotope": "2H", "quadrupole_coupling_size_MHz": 0.215, "highest_NQR_line_MHz": 0.171}, "H17": {"Vzz_1e21_V_per_m2": 3.62, "asymmetry": 0.12, "isotope": "2H", "quadrupole_coupling_size_MHz": 0.25, "highest_NQR_line_MHz": 0.195}, "O1": {"Vzz_1e21_V_per_m2": -18.8, "asymmetry": 0.9, "isotope": "17O", "quadrupole_coupling_size_MHz": 11.6, "highest_NQR_line_MHz": 3.12}, "O2": {"Vzz_1e21_V_per_m2": -18.9, "asymmetry": 0.9, "isotope": "17O", "quadrupole_coupling_size_MHz": 11.7, "highest_NQR_line_MHz": 3.15}, "N1": {"Vzz_1e21_V_per_m2": -9.09, "asymmetry": 0.58, "Vzz_axis": "at 88° to the line to its nearest atom, an H", "isotope": "14N", "quadrupole_coupling_size_MHz": 4.49, "highest_NQR_line_MHz": 4.02}, "N2": {"Vzz_1e21_V_per_m2": -9.69, "asymmetry": 0.64, "Vzz_axis": "at 41° to its shortest bond (to C)", "isotope": "14N", "quadrupole_coupling_size_MHz": 4.79, "highest_NQR_line_MHz": 4.36}, "N3": {"Vzz_1e21_V_per_m2": -6.88, "asymmetry": 0.37, "Vzz_axis": "at 87° to the line to its nearest atom, an H", "isotope": "14N", "quadrupole_coupling_size_MHz": 3.4, "highest_NQR_line_MHz": 2.87}, "S": {"Vzz_1e21_V_per_m2": 21.8, "asymmetry": 0.46, "isotope": "33S", "quadrupole_coupling_size_MHz": 36.7, "highest_NQR_line_MHz": 19.0}}}, "ground_state": {"method": "r²SCAN+rVV10", "program": "dft", "energy_above_hull_meV_per_atom": 197, "magnetic_order": "none"}, "notes_on_the_results": {"notes": ["By Löwdin's projections, N1's p orbital along the axis of Vzz holds 1.60 electrons, and the two across it 1.18 each on average; N2's p orbital along the axis of Vzz holds 1.57 electrons, and the two across it 1.12 each on average; N3's p orbital along the axis of Vzz holds 1.64 electrons, and the two across it 1.29 each on average. These counts move charge from anions to cations, so they compare only between sites with like neighbours, and to about 0.03 electron. In our tests such counts followed large changes of a gradient, but not always those of about 10%.", "Where the asymmetry is near 1, Vzz's sign and axis say little.", "The remaining notes are on the crystal's structure and ground state.", "Its volume ends 7% smaller than in the measured structure from which it began. The calculation leaves out thermal and zero-point expansion."]}, "run_times": {"this_property": ["r²SCAN+rVV10 single point with electric field gradients (62 atoms, 96 k-points): 22 s on 16 vCPUs (AMD EPYC).", "r²SCAN+rVV10 single point (62 atoms, 96 k-points): 46 s on 16 vCPUs (AMD EPYC).", "Together these used 18 vCPU-minutes."]}}